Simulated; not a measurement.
{"formula": "CsTlGeF6", "space_group": "P312", "property": "effective masses", "method": {"name": "r²SCAN without spin–orbit coupling or phonons, as the bare bands' conductivity masses, averaged over each edge's carriers at 300 K", "program": "The DFT code and BoltzTraP2 26.3.1"}, "notes": ["A carrier's mass is the harmonic mean over directions.", "The distance to the next band is the least at one k-point, among the states within 0.1 eV of the edge.", "Spin–orbit coupling on its heavy atoms can change the masses markedly.", "Coordinates of k are in the reciprocal axes of the conventional cell.", "The remaining notes are on the crystal's structure and ground state.", "Without spin–orbit coupling, the gap in r²SCAN of a halide of Tl or Pb is typically about 10% too narrow.", "With spin–orbit coupling a gap in r²SCAN is usually too narrow, so it needn't be nearer the real one than the gap without."], "caution": "Some of these results are doubtful; see the notes after them.", "values": {"electron_mass_mₑ": 1.1, "electron_masses_by_direction_mₑ": {"in the ab plane": 1.8, "along c": 0.6}, "electron_density_of_states_mass_mₑ": 1.2, "effective_density_of_conduction_states_at_300_K_per_cm3": 3.3e+19, "conduction_bottom_at": "A", "distance_to_the_next_conduction_band_eV": 1.89, "hole_mass_mₑ": 6.3, "hole_masses_by_direction_mₑ": {"in the ab plane": 4.6, "along c": 30}, "hole_density_of_states_mass_mₑ": 10, "effective_density_of_valence_states_at_300_K_per_cm3": 8.3e+20, "valence_top_at": "near k = (0.33, 0.33, 0.45)", "distance_to_the_next_valence_band_eV": 1.27}, "structure": {"cell": {"a": 6.399, "c": 5.514}, "sites": [["Cs", "1a", 0, 0, 0], ["Tl", "1d", "1/3", "2/3", 0.5], ["Ge", "1f", "2/3", "1/3", 0.5], ["F", "6l", 0.4346, 0.1021, 0.6881]], "relaxed_in": "r²SCAN", "starting_structure": "a calculated one from the Alexandria database"}, "ground_state": {"method": "r²SCAN", "program": "dft", "energy_above_hull_meV_per_atom": 58, "magnetic_order": "none"}, "notes_on_the_results": {"on_the_method": {"known_error": "We have no test on bands as narrow as its holes', whose masses depend strongly on the functional, and whose real carriers often hop as small polarons."}}, "run_times": {"this_property": ["r²SCAN single point with band energies, 3 runs (9 atoms, 4×4×4 k-mesh): from 9 s (bands at 44 k-points) to 24 s (bands at 67 k-points) on 4 vCPUs (Intel Xeon), summing to 44 s.", "r²SCAN single point with band energies, 3 runs (9 atoms, 4×4×4 k-mesh): from 7 s to 27 s (both of those: bands at 320 k-points) on 16 vCPUs, summing to 44 s.", "BoltzTraP2, band interpolation and Boltzmann transport (9 atoms, 2 bands, 315 irreducible k-points): 5 s on 4 vCPUs (AMD EPYC).", "Together these used 15 vCPU-minutes."]}}